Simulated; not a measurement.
{"formula": "BaU4O10", "space_group": "I4/mmm", "property": "optical response and colour of a metal", "method": {"name": "r²SCAN+U (U = 1 eV on uranium)", "program": "dft", "known_error": "In our tests on 21 metals, its reflectance near 633 nm missed the measured one by 4 percentage points in the median, but by 19 to 28 in copper, TiN and AuAl₂, and in an earlier test by 38 in VN."}, "notes": ["The spectrum is that of independent particles, without local fields or spin–orbit coupling. The free electrons' damping isn't calculated, but taken as 0.1 eV. The transitions between bands are smeared by 0.1 eV, and their lifetimes, which would smooth peaks and dips, are left out.", "A reflectance is a flat surface's at normal incidence, and the colour is that of its mirror reflection in daylight. They and ε are means over polarisations. The film is free-standing and has that mean ε, and the sunlight is AM1.5G. The sphere is far smaller than the wavelength, and a value for a range is a mean over photon energy.", "The lowest plasmon is taken as the first energy at which ε₁ rises through zero with an ε₂ under 2, or under 5 if that zero is sharp. The strongest peak of energy loss can lie far higher. Over 8 eV ε₁ often grazes zero, so the plasmon can be many eV wide, and another zero could have counted. Its energy hasn't been tested against measurement.", "The remaining notes are on the crystal's structure and ground state.", "The ground state's moments on uranium are the spins alone, without the orbital moments that spin–orbit coupling brings. The real moments on uranium, and their order, may be quite different, or they may vanish.", "r²SCAN+U can choose the wrong magnetic order, or give one to a crystal that really has none."], "caution": "The crystal's structure or ground state is in some doubt; see the notes after the results.", "structure": {"cell": {"a": 3.839, "c": 28.591}, "sites": [["Ba", "2a", 0, 0, 0], ["U", "4e", 0, 0, 0.2015], ["U", "4e", 0, 0, 0.3966], ["O", "4d", 0, 0.5, 0.25], ["O", "8g", 0, 0.5, 0.0652], ["O", "8g", 0, 0.5, 0.1555]], "relaxed_in": "r²SCAN+U (U = 1 eV on uranium)", "starting_structure": "a calculated one from the Alexandria database"}, "values": {"unscreened_plasma_energy_of_free_electrons_eV": 0.96, "polarisation_of_plasmon_and_onset": "across c", "lowest_plasmon_eV": 14.77, "interband_onset_eV": null, "reflectance_percent": {"450 nm": 19, "550 nm": 16, "633 nm": 15, "650 nm": 14}, "permittivity_at_633_nm": {"ε1": 4.9, "ε2": 0.87}, "interband_ε2": {"0.5 eV": 4.3, "0.75 eV": 1.8, "1 eV": 2.3, "1.25 eV": 1.6, "1.5 eV": 1.4, "2 eV": 0.8, "3 eV": 1.4, "5 eV": 4.4}, "colour_CIELAB": {"L*": 47, "a*": 0, "b*": -5, "C*": 5}, "sunlight_absorbed_by_an_opaque_piece_percent": 84, "daylight_through_a_10_nm_film_percent": 87, "width_of_hyperbolic_range_eV": null, "absorption_of_a_small_sphere_in_water_um2_per_um3": {"400 to 700 nm": 2.8, "700 to 1350 nm": 3.5}, "mean_interband_ε2_from_800_to_2500_nm": 2.0}, "ground_state": {"method": "r²SCAN+U", "program": "dft", "energy_above_hull_meV_per_atom": 91, "magnetic_order": "ferromagnetic", "kind_of_order_is_decided_in_this_method": false}, "notes_on_the_results": {"notes": ["The free electrons' plasma energy is 0.96 eV (1.2 across c and 0.1 along c). The plasmon is given for light polarised across c, where the crystal conducts best. That polarisation's ε₁ first rises through zero at 0.54 eV, but with an ε₂ of 3.5 that is too damped to count as a plasmon. With such a loss a zero counts only if its width is under a fifth of its energy, and this one's width is 0.33 eV. The lowest zero that is sharp, or has little loss, is the plasmon at 14.77 eV.", "Up to 8 eV, the mean ε₂ of the transitions between bands has a local peak of 4.4 at 5.0 eV. For light polarised across c, the ε₂ of the transitions between bands is already over 1 at 0.3 eV, the lowest energy that is looked at, so no onset is given. But it falls under 1 higher up. Counting only energies below 5 eV, it stays there longest from 1.91 eV, and that stretch ends at 2.74 eV. A clear window, in which it stays under 1 just above the plasmon, is looked for only where the plasmon lies under 5 eV.", "At 633 nm, depending on the polarisation, it reflects 14% across c and 16% along c, a contrast of 3 points by the unrounded values.", "Between 0.5 and 5 eV, a small sphere of it in water absorbs with its most prominent peak at 0.53 eV, where its cross-section for each volume is 6.9 μm² per μm³ and ε is −2.1 + 4.5i for the polarisation that absorbs most. By 5 eV that cross-section has risen further, to 26. The sphere's plasmon needs ε₁ near −3.5 and a small ε₂.", "From 0.3 eV, the lowest energy that is looked at, to 0.59 eV, ε₁ is negative for one polarisation and positive for another. But to count as hyperbolic it has to be larger in size than ε₂ in both, and no such range is 0.05 eV wide. Within that stretch it comes nearest at 0.50 eV, where ε is −0.86 + 4.8i across c and 2.9 + 5.5i along c.", "These are the figures of the magnetic order that is given, and can change much with that order. The plasma energy and colour can be far off if the moments are false. Correlation, which makes the electrons of a narrow f band heavier, is left out, so the real plasma energies are probably lower. Its magnetic order, with its orbitals, has less symmetry than the structure, and so adds to any difference between polarisations. Domains, or warmth, would average that part out. r²SCAN+U misplaces the f levels of uranium, so the transitions from or to them are unreliable.", "The order of its spins splits polarisations that the structure makes alike, so its contrast between polarisations and any hyperbolic range may owe something to that order, and aren't given as values.", "The remaining notes are on the crystal's structure and ground state.", "The magnetic order is undecided, since a further order might lie lower by a rougher run, and the search that included it couldn't be completed.", "The crystal comes out as a metal with its U, which suits insulators: a U favours moments, and an order of charges or orbitals that would open a gap can be missed."]}, "run_times": {"this_property": ["r²SCAN+U single point with independent-particle optics (15 atoms, 768 k-points, 119 empty bands, k·p interpolation between the k-points, spin-polarised): 90 min on 16 vCPUs (Intel Xeon)."]}}